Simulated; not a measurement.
{"formula": "Sr3Al2HfO8", "space_group": "P-3m1", "property": "orbital make-up of the electronic states", "method": {"name": "r²SCAN, with Löwdin's projections of the states", "program": "our DFT code", "known_error": "In our tests on 61 crystals, our DFT code and VASP agreed within 0.05 eV on a centre and 1 point on a share nine times in ten, but another choice of orbitals often changes a share by 10 to 60% of itself, and typically moves a centre by 0.1 eV, or by 0.3 for an early metal's d and 0.7 for a metal's p."}, "notes": ["Our DFT code projects the states on free atoms' orbitals, made orthogonal by Löwdin's method, and our own script averages over energy, so counts and shares are approximate.", "A shell's centre is the mean energy of the middle 80% of its filled states, over all its element's atoms, and its marks are the means around their 10% and 90% points. Its count includes its share of the bonds, so a formally empty shell has one too.", "What a shell has below the lowest energy that is counted, as in the 2s bands of N, O and F, is left out, so its count can be short.", "Energies are from the valence-band top, and states are counted down to −12 eV. A shell may have gaps between its marks, so its centre is a mean and needn't be a level. Weight in a distant band can pull a mark far out, and the centre too.", "The shares of the highest filled and the lowest empty state are means over any states that are degenerate with them. Those within 0.3 eV can differ, since a flatter band nearby can outweigh that state.", "The empty d shell of Sr is projected on for the shares, and not for the counts.", "The d shell of Sr is wide enough to take in part of the neighbours' states, so its weight in the filled states can be too high.", "These states are calculated without spin–orbit coupling, which would split Hf 5d.", "The remaining notes are on the crystal's structure and ground state.", "The gap in r²SCAN is typically 20 to 30% too narrow, by our tests."], "caution": "Some of these results are doubtful; see the notes after them.", "values": {"filled_shells": {"Al 3p": {"electrons_per_atom": 0.7, "centre_eV": -3.07, "lower_mark_eV": -4.7, "upper_mark_eV": -1.1}, "Hf 5d": {"electrons_per_atom": 1.8, "centre_eV": -3.83, "lower_mark_eV": -5.2, "upper_mark_eV": -2.4}, "O 2p": {"electrons_per_atom": 5.2, "centre_eV": -2.32, "lower_mark_eV": -4.5, "upper_mark_eV": -0.6}}, "shares_within_0.3_eV_of_the_valence_band_top_percent": {"O 2p": 92, "Sr 4d": 5, "Al 3p": 1, "the rest": 2}, "shares_within_0.3_eV_of_the_conduction_band_bottom_percent": {"Hf 5d": 21, "Sr 4d": 14, "Al 3p": 6, "O 2p": 5, "the rest": 53}, "shares_of_the_highest_filled_state_percent": {"O 2p": 95, "Sr 4d": 3, "Al 3p": 1, "the rest": 1}, "shares_of_the_lowest_empty_state_percent": {"Hf 5d": 18, "Sr 4d": 13, "Al 3p": 6, "O 2p": 3, "the rest": 60}}, "structure": {"cell": {"a": 5.619, "c": 7.082}, "sites": [["Sr", "1a", 0, 0, 0], ["Sr", "2d", "1/3", "2/3", 0.3427], ["Al", "2d", "1/3", "2/3", 0.7868], ["Hf", "1b", 0, 0, 0.5], ["O", "2d", "1/3", "2/3", 0.0256], ["O", "6i", 0.1695, 0.8305, 0.6754]], "relaxed_in": "r²SCAN", "starting_structure": "a calculated one from the Alexandria database"}, "ground_state": {"method": "r²SCAN", "program": "our DFT code", "energy_above_hull_meV_per_atom": 68, "magnetic_order": "none"}, "notes_on_the_results": {"notes": ["The rest of the states lies in shells that aren't named, such as most elements' outer s, or in no orbital, as between the atoms. At the conduction-band bottom it is so large that the named shells are a poor description. Most metals' empty p shells aren't projected on, so their neighbours' counts and shares take in part of that weight."]}, "run_times": {"this_property": ["Our DFT code, r²SCAN single point with density of states, 2 runs (14 atoms, 100 k-points, 1,152-point k-mesh for the density of states): 14 s each on 16 vCPUs (AMD EPYC).", "Of these, the runs added for the analysis of the shells (methods run: r²SCAN) used 3.7 vCPU-minutes.", "Of these, the runs added for the analysis of the band edges (methods run: r²SCAN) used 3.7 vCPU-minutes.", "A calculation may also rest on runs that weren't added for it."]}}